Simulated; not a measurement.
{"formula": "Ti2TeSe3", "space_group": "Pm", "property": "relaxed structure and formation energy", "method": {"name": "r²SCAN+rVV10", "program": "dft", "known_error": "On layered crystals in our tests, it missed measured formation enthalpies by 0.08 eV per atom and volumes by 1.9% on average. Its competing phases and elements may have used one too. Put on one zero, their energies agreed within 0.13 meV per atom in nine of ten, but about one magnetic run in fifty ended in another state."}, "notes": ["A learned potential took the relaxation's first steps, and DFT finished it. No distortion of lower symmetry was looked for, except any that an order of spins or orbitals brings, so the crystal may be unstable against one.", "The values with spin–orbit coupling rest on a further run, with no atom moved. All the others leave it out.", "The hull is built from a list of measured and predicted phases of these elements, in the same method. Most of those were relaxed by a learned potential and then loosely by DFT, which in a few left the potential's cell as it was.", "In our tests the cohesive energies of 22 transition metals missed by 0.4 eV per atom on average, and a compound carries its elements' errors in proportion.", "The states at the Fermi level are averaged over about 0.1 eV.", "A label such as Ti1 counts that element's sites, in the structure's order.", "The formation energy is relative to ω-Ti (lower in r²SCAN+rVV10 than its usual form), trigonal Te and trigonal Se.", "Our list of phases has no other structure of this formula, so none was compared."], "structure": {"cell": {"a": 6.242, "b": 3.584, "c": 6.321, "beta": 89.86}, "sites": [["Ti", "1a", 0, 0, 0], ["Ti", "1b", 0.4856, 0.5, 0.0051], ["Te", "1a", 0.6609, 0, 0.7164], ["Se", "1a", 0.3255, 0, 0.2386], ["Se", "1b", 0.1596, 0.5, 0.7578], ["Se", "1b", 0.8238, 0.5, 0.2288]], "relaxed_in": "r²SCAN+rVV10", "before_relaxation": {"source": "a calculated one from the Open Quantum Materials Database", "space_group": "Pm", "cell": {"a": 6.197, "b": 3.553, "c": 6.613, "beta": 90.03}, "sites": [["Ti", "1a", 0, 0, 0], ["Ti", "1b", 0.4853, 0.5, 0.0031], ["Te", "1a", 0.6606, 0, 0.7211], ["Se", "1a", 0.3272, 0, 0.231], ["Se", "1b", 0.1578, 0.5, 0.7628], ["Se", "1b", 0.8236, 0.5, 0.2229]]}}, "values": {"formation_energy_eV_per_atom": -1.186, "energy_above_hull_meV_per_atom": 4, "cohesive_energy_eV_per_atom": 4.59, "band_gap_eV": 0.0, "states_at_fermi_level_per_eV_per_atom": 0.24, "unenhanced_sommerfeld_coefficient_mJ_per_K2_per_mol_of_atoms": 0.58, "density_g_per_cm3": 5.4, "volume_Å3_per_atom": 23.57, "magnetic_order": "none", "formation_energy_with_spin_orbit_eV_per_atom": -1.185, "band_gap_with_spin_orbit_eV": 0.0, "states_at_fermi_level_with_spin_orbit_per_eV_per_atom": 0.26, "dimensions_of_bonding": 2, "is_polar": true, "nearest_neighbours_Å": {"Ti–Se": 2.53, "Ti–Te": 2.78}, "neighbours": {"Ti1": "5 Se (1 at 2.53, 2 at 2.55 and 2 at 2.56 Å) and 1 Te at 2.78 Å [TiSe₅Te octahedron, angles 85 to 93°]", "Ti2": "4 Se (2 at 2.53, 1 at 2.54 and 1 at 2.57 Å) and 2 Te at 2.78 Å [TiSe₄Te₂ octahedron, angles 80 to 95°]", "Te": "3 Ti at 2.78 Å", "Se1": "3 Ti at 2.53 Å", "Se2": "3 Ti (2 at 2.56 and 1 at 2.57 Å)", "Se3": "3 Ti (1 at 2.54 and 2 at 2.55 Å)"}, "shortest_distances_of_other_pairs_Å": {"Ti–Ti": 3.52}, "lowest_mixture_of_other_formulas": [{"formula": "TiSe2", "space_group": "P-3m1", "share_of_atoms": 0.5, "formation_energy_eV_per_atom": -1.304, "structure_is_from": "the Materials Project"}, {"formula": "TiTeSe", "space_group": "P3m1", "share_of_atoms": 0.5, "formation_energy_eV_per_atom": -1.076, "structure_is_from": "the Materials Project"}], "energy_above_that_mixture_meV_per_atom": 4}, "notes_on_the_results": {"notes": ["Through its 1 Te and 5 Se, Ti1 shares edges with 6 Ti. Through its 2 Te and 4 Se, Ti2 shares edges with 6 Ti.", "The strongest bonds, judged by their lengths, form layers, and the shortest contact between those is Te–Se at 3.68 Å.", "The relaxed crystal is itself among the listed phases, one from OQMD.", "No lower state came from starting with parallel spins.", "It has no gap, as the valence and conduction bands overlap, by at least 0.56 eV.", "With spin–orbit coupling it has no gap, as the valence and conduction bands overlap by at least 0.56 eV. Without it there is none, as they overlap by at least 0.56 eV. The two overlaps come from different k-points, so a change in them needn't all be the coupling's."]}, "run_times": {"relaxation_and_ground_state": ["The learned potential PET-MAD, first guess at the structure, which DFT may not use (6 atoms): 17 s on 4 vCPUs (Intel Xeon).", "r²SCAN+rVV10 single point, 4 runs (6 atoms): from 17 s (60 k-points, spin-polarised) to 32 s (216 k-points, spin-polarised, light settings) on 4 vCPUs (AMD EPYC), summing to 96 s.", "r²SCAN+rVV10 relaxation, 2 runs (6 atoms): 20 s (252 k-points, 7 steps) and 25 s (660 k-points, 4 steps) on 16 vCPUs (AMD EPYC).", "r²SCAN+rVV10 single point with band energies, 2 runs (6 atoms, 320 k-points): 18 s (bands at 435 k-points) and 39 s (bands at 1,448 k-points) on 16 vCPUs (AMD EPYC).", "r²SCAN+rVV10 single point with band energies (6 atoms, 320 k-points, bands at 32 k-points): 30 s on 4 vCPUs (AMD EPYC).", "r²SCAN+rVV10 single point with density of states (6 atoms, 128 k-points, 1,024-point k-mesh for the density of states): 10 s on 16 vCPUs (AMD EPYC).", "r²SCAN+rVV10+SOC single point with density of states (6 atoms, 128 k-points, 1,024-point k-mesh for the density of states): 40 s on 16 vCPUs (AMD EPYC).", "r²SCAN+rVV10+SOC single point with band energies (6 atoms, 128 k-points, bands at 13 k-points): 16 s on 16 vCPUs (AMD EPYC).", "Together these used 54 vCPU-minutes."]}}